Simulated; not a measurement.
{"formula": "Ti2PtAuAl2", "space_group": "P-6m2", "property": "surface energy and work function", "of": {"face": "(1 0 -1 0)", "terminations": ["half a plane of AuAl, with 2 Ti at 1.27 Å beneath it as cut", "half a plane of AuAl, with PtAl at 1.27 Å beneath it as cut"]}, "method": {"name": "r²SCAN on a slab", "program": "dft", "known_error": "In our r²SCAN tests on four faces of Fe and Ni, work functions were 0.25 to 1.0 eV too low, and Fe's mean surface energy matched measurement; other magnets' are untested."}, "notes": ["The slab was started in the crystal's magnetic order, and no other was tried at the face.", "The surface stress is rough: in our test on one face of a metal, it went from 0.8 to 1.9 N/m with the mesh and the thickness.", "The moments are sizes, for each element's outermost atoms, however deep those lie. Each is within a sphere whose radius is about 0.4 of its atom's shortest bond, so a change in that bond at the face changes the value by that alone.", "The cut leaves half of one plane on each side, and a face that ends in a whole plane can have very different values.", "The slab's two sides differ, so its energy and stress are their means, and any pair of numbers is in the order of the terminations.", "The slab is bare and stoichiometric. A learned potential (PET-OMat) chose its cut and starting positions, from which r²SCAN relaxed it, with its middle held. A reconstruction may have been missed, and no other thickness was tried.", "The values leave out spin–orbit coupling.", "The remaining notes are on the crystal's structure and ground state.", "r²SCAN can give a metal moments that are too large, or that the real one lacks, and can choose the wrong order."], "caution": "Some of these results are doubtful; see the notes after them.", "structure": {"cell": {"a": 4.394, "c": 5.697}, "sites": [["Ti", "2g", 0, 0, 0.2403], ["Pt", "1c", "1/3", "2/3", 0], ["Au", "1f", "2/3", "1/3", 0.5], ["Al", "1d", "1/3", "2/3", 0.5], ["Al", "1e", "2/3", "1/3", 0]], "relaxed_in": "r²SCAN", "starting_structure": "a calculated one from the Open Quantum Materials Database", "slab": {"atoms": 36, "thickness_A": 11.4, "surface_cell": {"a": 5.7, "b": 8.79, "gamma": 90.0}}}, "values": {"mean_surface_energy_J_per_m2": 2.14, "work_function_eV": [4.62, 4.39], "mean_tensile_surface_stress_averaged_over_directions_N_per_m": 3.0, "outer_atoms_move_out_from_slab_middle_A": [{"Au": -0.05, "Al": 0.03}, {"Au": -0.16, "Al": -0.14}], "moment_within_spheres_of_topmost_atoms_μB": [{"Ti": 0.84}, {"Ti": 0.75}], "their_moment_within_spheres_in_the_crystal_μB": [{"Ti": 0.64}, {"Ti": 0.64}]}, "ground_state": {"method": "r²SCAN", "program": "dft", "energy_above_hull_meV_per_atom": 0, "magnetic_order": "ferromagnetic"}, "notes_on_the_results": {"notes": ["Those differ slightly, which adds to the error of any difference between the runs, and can by itself fail a check.", "The cut breaks 20.0 Ti–Al (2.88 to 2.94 Å), 12.0 Ti–Au (2.94 Å), 8.0 Ti–Pt (2.88 Å), 6.0 Au–Al (2.54 Å) and 6.0 Pt–Al (2.54 Å) bonds per nm², for the two new faces together.", "Another cut of this face gives 2.11 J/m², as the mean of its two sides."]}, "run_times": {"this_property": ["The learned potential PET-OMat, first guess at the structure, which DFT may not use (6 atoms): 11 s on 4 vCPUs (Intel Xeon).", "The learned potential PET-OMat, screening and relaxations of candidate slabs, 3 runs (at most 96 atoms): from 28 s (1 face) to 2.0 min (13 faces) on 16 vCPUs (AMD EPYC), summing to 3.1 min.", "r²SCAN relaxation in a fixed cell, 4 runs (spin-polarised, cell with vacuum): from 23 s (12 atoms, 81 k-points, 5 steps) to 4.3 min (36 atoms, 35 k-points, 6 steps) on 16 vCPUs (Intel Xeon), summing to 9.4 min.", "r²SCAN single point, 6 runs (spin-polarised): from 26 s (12 atoms, 169 k-points, cell with vacuum) to 10 min (36 atoms, 70 k-points, cell with vacuum) on 16 vCPUs (Intel Xeon), summing to 21 min.", "r²SCAN single point, 3 runs (6 atoms, spin-polarised): from 45 s (2,028 k-points) to 5.3 min (2,262 k-points) on 4 vCPUs (Intel Xeon), summing to 8.7 min.", "r²SCAN relaxation in a fixed cell (24 atoms, 45 k-points, spin-polarised, cell with vacuum, 6 steps): 13 min on 16 vCPUs (Intel Xeon).", "r²SCAN single point (30 atoms, 78 k-points, spin-polarised, cell with vacuum): 21 min on 16 vCPUs (Intel Xeon).", "Together these used 18 vCPU-hours.", "These runs were for 5 cuts of its faces together."]}}